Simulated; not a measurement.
{"formula": "DyFe2SiC", "space_group": "Cmcm", "property": "surface energy and work function", "of": {"face": "(1 0 0)", "termination": "DyFe2SiC, with DyFe2SiC at 1.80 Å beneath it as cut"}, "method": {"name": "r²SCAN on a slab", "program": "our DFT code", "known_error": "In our r²SCAN tests on four faces of Fe and Ni, work functions were 0.25 to 1.0 eV too low, and Fe's mean surface energy matched measurement; other magnets' are untested."}, "notes": ["The slab was started in the crystal's magnetic order, and no other was tried at the face.", "The surface stress is rough: in our test on one face of a metal, it went from 0.8 to 1.9 N/m with the mesh and the thickness.", "The moments are sizes, for each element's outermost atoms, however deep those lie. Each is within a sphere whose radius is about 0.4 of its atom's shortest bond, so a change in that bond at the face changes the value by that alone.", "The cut breaks 21.3 Dy–Fe (3.10 to 3.17 Å), 10.7 Dy–C (2.56 Å), 10.7 Fe–Si (2.37 Å), 5.3 Dy–Dy (3.60 Å), 5.3 Dy–Si (2.99 Å) and 5.3 Fe–Fe (2.65 Å) bonds per nm², for the two new faces together.", "The slab is bare and stoichiometric. A learned potential (PET-OMat) chose its cut and starting positions, from which r²SCAN relaxed it. A reconstruction may have been missed, and no other thickness was tried.", "The remaining notes are on the crystal's structure and ground state.", "Dy is calculated as trivalent, with its 4f electrons held in the core, so their moment and levels are left out. Its PAW file is pslibrary's, regenerated with an added f projector that was set by agreement with VASP.", "r²SCAN can give a metal moments that are too large, or that the real one lacks, and can choose the wrong order."], "structure": {"cell": {"a": 3.596, "b": 10.654, "c": 7.045}, "sites": [["Dy", "4c", 0, 0.4579, 0.25], ["Fe", "8f", 0, 0.1665, 0.0549], ["Si", "4c", 0, 0.7333, 0.25], ["C", "4a", 0, 0, 0]], "relaxed_in": "r²SCAN", "starting_structure": "a calculated one from the Materials Project", "slab": {"atoms": 60, "thickness_A": 10.8, "surface_cell": {"a": 7.04, "b": 10.65, "gamma": 90.0}}}, "values": {"surface_energy_J_per_m2": 2.26, "work_function_eV": 4.02, "tensile_surface_stress_averaged_over_directions_N_per_m": 0.5, "outer_atoms_move_out_from_slab_middle_A": {"Dy": -0.15, "Fe": -0.11, "Si": 0.06, "C": -0.02}, "moment_within_spheres_of_topmost_atoms_μB": {"Fe": 2.09}, "their_moment_within_spheres_in_the_crystal_μB": {"Fe": 1.83}}, "ground_state": {"method": "r²SCAN", "program": "our DFT code", "energy_above_hull_meV_per_atom": 0, "magnetic_order_without_4f_moments": "antiferromagnetic"}, "run_times": {"this_property": ["The learned potential PET-OMat, first guess at the structure, which DFT may not use (20 atoms): 9 s on 4 vCPUs (AMD EPYC).", "The learned potential PET-OMat, screening and relaxations of candidate slabs, 4 runs: from 47 s (at most 96 atoms, 1 face) to 2.6 min (at most 96 atoms, 8 faces) on 16 vCPUs, summing to 7.5 min.", "Our DFT code, r²SCAN relaxation in a fixed cell, 3 runs (spin-polarised, cell with vacuum): from 4.7 min (60 atoms, 24 k-points, 5 steps) to 11 min (100 atoms, 16 k-points, 5 steps) on 16 vCPUs (Intel Xeon), summing to 21 min.", "Our DFT code, r²SCAN single point, 6 runs (spin-polarised): from 79 s (20 atoms, 960 k-points) to 14 min (100 atoms, 30 k-points, cell with vacuum) on 16 vCPUs (Intel Xeon), summing to 31 min.", "Together these used 16 vCPU-hours.", "These runs were for 3 cuts of its faces together."]}}